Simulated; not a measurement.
{"material": "amorphous Hf₅₆Si₃₂Ta₁₂ oxide", "family": "amorphous high-κ oxides", "design": {"base": "Hf", "second": "Si", "second_percent": 32, "third": "Ta", "third_percent": 12, "fourth": null, "fourth_percent": 0, "nitrogen": 0}, "nominal_atomic_percent": {"Hf": 18.3, "O": 67.32, "Si": 10.46, "Ta": 3.92}, "method": "One cell of this glass, which learned potentials quenched from the melt and DFT then relaxed. One cell's values scatter about the glass's. Springs kept the hot anions from pairing. So fast a quench leaves more disorder than a real glass has, and the composition may really crystallise or unmix. VASP then calculated the cells in r²SCAN+rVV10 at one k-point, without spin. A cell counts as relaxed if no force is over 0.15 eV/Å. A learned potential proposes how the ions follow a strain or a field, and directions in which it slides are pinned. That can leave one cell's modulus a fifth too high. The moduli are Voigt's averages, an upper bound. Neighbours are counted within 1.32 times the cation's usual distance to its three nearest anions, and their means are over the cations. The mean bond length averages each kind of bond's median. The formation energy is from the elements' crystals and molecules, whose runs had their own cutoff and k-meshes, with no correction. The electrons' responses are plain r²SCAN's. The spectrum is of independent electrons on a finer mesh, with the empty bands raised by HSE06's shift. Tauc's line is fitted where α is 30,000 to 200,000 per cm, and no gap is given where it ends well below the cells' lowest transitions. The index is at 633 nm, from ε∞ in a finite field, with that spectrum's dispersion.", "check_against_measurements": {"summary": "Against measurements on dense films and bulk glasses of oxides and oxynitrides, this method's mean error, and its root-mean-square error in a change, were: density 1% low and 5% (45 cases); Young's modulus 18% low and 21% (29 cases); index 1% high and 3% (34 cases); dielectric constant κ 3% low and 37% (76 cases); Tauc gap 13% low and 23% (31 cases, and 1 with no value). Over amorphous materials of all sorts, they were 1% high and 2% for 50 bond lengths, and 1% high and 13% for 53 coordination numbers. No formation energy or thermal conductivity was compared.", "properties": {"density": {"bar": "met", "least_change_taken_as_resolved": "12%"}, "Young's modulus": {"bar": "missed, with an error in a change of 21% (23% among films), against a bar of 11% and 64% for predicting no change", "least_change_taken_as_resolved": "26%"}, "refractive index": {"bar": "missed, with an error in a change of 4.1% among films, against a bar of 3.5% and 19% for predicting no change", "least_change_taken_as_resolved": "7%"}, "dielectric constant κ": {"bar": "missed, with an error in a change of 37% (45% among films), against a bar of 15% and 90% for predicting no change", "least_change_taken_as_resolved": "57%"}, "Tauc gap": {"bar": "missed, with an error in a change of 23%, against a bar of 9% and 39% for predicting no change", "least_change_taken_as_resolved": "26%"}, "mean bond length": {"bar": "missed, with an error in a change of 2.7% among films, against a bar of 2% and 22% for predicting no change", "least_change_taken_as_resolved": "4%"}, "mean coordination number": {"bar": "missed, with an error in a change of 13% (15% among films), against a bar of 10% and 69% for predicting no change", "least_change_taken_as_resolved": "17%"}}}, "atoms_in_the_cell": {"Hf": 19, "O": 70, "Si": 11, "Ta": 4}, "density_g_per_cm3": 6.438, "youngs_modulus_gpa": 97.88, "mean_coordination": 5.294, "mean_bond_length_angstrom": 1.972, "formation_energy_ev_per_atom": -3.343, "bulk_modulus_gpa": 76.946, "shear_modulus_gpa": 37.997, "failures": [], "structure_from_the_learned_potential": {"cubic_cell_side_angstrom": 11.31, "positions_angstrom": {"Hf": [[1.609, 3.591, 3.213], [1.262, 9.052, 9.26], [6.045, 3.16, 5.42], [4.948, 0.267, 6.8], [9.62, 4.131, 10.576], [6.589, 8.736, 7.495], [6.364, 4.157, 10.26], [9.388, 2.974, 4.411], [4.117, 6.831, 9.629], [6.126, 9.567, 2.877], [7.187, 6.483, 4.348], [8.411, 0.613, 2.42], [8.056, 2.237, 7.526], [8.659, 10.863, 5.423], [1.34, 7.099, 4.085], [4.035, 1.826, 0.036], [6.966, 3.899, 2.15], [3.576, 3.471, 8.458], [0.801, 1.523, 10.33]], "O": [[1.615, 5.985, 0.423], [10.364, 6.168, 0.999], [3.352, 1.516, 7.07], [2.777, 8.287, 4.523], [0.842, 1.671, 2.699], [4.04, 10.054, 5.918], [0.37, 8.219, 11.048], [10.02, 1.982, 10.669], [7.933, 7.018, 0.622], [5.363, 10.266, 8.426], [9.643, 6.877, 7.379], [7.793, 4.325, 4.154], [8.007, 4.348, 0.411], [2.33, 7.425, 9.166], [5.088, 7.334, 7.859], [7.302, 5.809, 8.707], [8.494, 2.607, 2.493], [9.271, 10.049, 10.524], [0.793, 7.6, 2.288], [9.948, 0.18, 1.237], [2.136, 5.402, 3.723], [5.719, 5.347, 5.185], [7.496, 0.753, 0.503], [0.456, 3.76, 10.762], [0.424, 10.772, 10.353], [2.152, 10.896, 4.167], [7.901, 0.741, 8.892], [7.981, 8.24, 8.769], [7.291, 4.111, 6.857], [4.578, 8.641, 10.305], [9.938, 2.958, 6.561], [0.106, 8.86, 7.714], [2.452, 3.615, 1.168], [4.636, 0.036, 10.78], [8.025, 10.228, 3.522], [2.184, 0.879, 0.491], [5.598, 2.94, 3.357], [0.018, 7.355, 5.491], [8.141, 3.387, 9.357], [8.822, 6.781, 3.17], [11.042, 3.849, 3.776], [0.812, 1.497, 5.986], [2.64, 2.212, 9.836], [2.931, 4.795, 10.005], [5.01, 1.196, 4.912], [5.637, 3.257, 0.721], [5.108, 2.668, 9.706], [9.658, 0.56, 6.919], [5.572, 6.081, 11.134], [2.637, 2.76, 4.689], [9.622, 0.91, 4.094], [7.753, 1.919, 5.41], [4.27, 10.061, 3.241], [9.611, 5.906, 9.718], [6.205, 8.147, 4.143], [7.131, 7.068, 6.357], [6.875, 10.412, 6.32], [9.446, 9.151, 5.953], [6.115, 1.853, 7.21], [6.355, 5.872, 2.351], [1.994, 3.593, 7.213], [3.809, 1.314, 2.299], [4.695, 3.973, 6.773], [6.268, 0.459, 2.688], [5.884, 8.355, 1.363], [2.833, 10.25, 9.125], [0.157, 1.654, 8.479], [9.722, 8.646, 1.553], [0.92, 10.214, 1.735], [5.007, 5.05, 8.857]], "Si": [[9.169, 7.126, 1.657], [4.337, 10.136, 9.738], [10.877, 1.655, 6.991], [3.303, 9.795, 4.527], [10.464, 8.075, 6.639], [1.884, 4.476, 11.216], [8.666, 6.728, 8.671], [5.088, 1.369, 3.303], [0.477, 6.996, 0.851], [2.205, 2.351, 6.194], [6.364, 6.871, 1.016]], "Ta": [[5.993, 5.545, 7.15], [10.734, 9.907, 0.56], [8.734, 0.525, 10.504], [1.961, 0.327, 2.388]]}}, "structure_relaxed_by_dft": {"cubic_cell_side_angstrom": 11.266, "positions_angstrom": {"Hf": [[1.63, 3.542, 3.179], [1.25, 9.02, 9.199], [6.025, 3.166, 5.393], [4.955, 0.268, 6.804], [9.598, 4.123, 10.556], [6.574, 8.716, 7.447], [6.35, 4.152, 10.206], [9.351, 2.983, 4.389], [4.08, 6.795, 9.583], [6.09, 9.559, 2.858], [7.132, 6.47, 4.32], [8.391, 0.629, 2.401], [8.031, 2.237, 7.503], [8.619, 10.836, 5.385], [1.374, 7.022, 4.087], [4.016, 1.844, 0.046], [6.93, 3.904, 2.138], [3.559, 3.454, 8.412], [0.794, 1.514, 10.311]], "O": [[1.665, 5.958, 0.454], [10.347, 6.115, 0.988], [3.347, 1.513, 7.068], [2.793, 8.231, 4.523], [0.832, 1.648, 2.657], [4.042, 10.022, 5.907], [0.398, 8.173, 11.002], [9.983, 1.985, 10.657], [7.905, 6.993, 0.603], [5.356, 10.209, 8.423], [9.592, 6.822, 7.338], [7.739, 4.319, 4.154], [7.971, 4.356, 0.413], [2.302, 7.388, 9.086], [5.08, 7.316, 7.839], [7.263, 5.778, 8.703], [8.465, 2.623, 2.481], [9.186, 9.974, 10.513], [0.811, 7.554, 2.305], [9.923, 0.191, 1.211], [2.194, 5.336, 3.686], [5.672, 5.335, 5.145], [7.451, 0.775, 0.501], [0.466, 3.752, 10.749], [0.391, 10.719, 10.289], [2.105, 10.839, 4.189], [7.873, 0.732, 8.857], [7.944, 8.208, 8.737], [7.268, 4.113, 6.833], [4.503, 8.595, 10.306], [9.907, 2.951, 6.516], [0.084, 8.825, 7.66], [2.504, 3.564, 1.134], [4.619, 0.036, 10.767], [8.002, 10.193, 3.484], [2.18, 0.842, 0.483], [5.567, 2.949, 3.343], [0.005, 7.307, 5.445], [8.124, 3.372, 9.328], [8.778, 6.7, 3.148], [11.023, 3.833, 3.745], [0.819, 1.448, 5.975], [2.614, 2.226, 9.806], [2.92, 4.793, 9.942], [4.993, 1.202, 4.915], [5.609, 3.26, 0.715], [5.086, 2.657, 9.661], [9.612, 0.555, 6.897], [5.539, 6.065, 11.081], [2.638, 2.703, 4.659], [9.594, 0.926, 4.072], [7.731, 1.902, 5.385], [4.218, 10.049, 3.213], [9.587, 5.889, 9.693], [6.17, 8.16, 4.147], [7.105, 7.04, 6.33], [6.84, 10.412, 6.293], [9.36, 9.098, 5.928], [6.091, 1.88, 7.192], [6.304, 5.878, 2.339], [1.976, 3.587, 7.161], [3.786, 1.329, 2.299], [4.663, 3.976, 6.724], [6.249, 0.478, 2.7], [5.865, 8.357, 1.342], [2.818, 10.232, 9.083], [0.133, 1.678, 8.464], [9.705, 8.587, 1.568], [0.919, 10.149, 1.727], [4.985, 5.019, 8.813]], "Si": [[9.14, 7.071, 1.642], [4.313, 10.094, 9.727], [10.837, 1.645, 6.967], [3.28, 9.755, 4.526], [10.404, 8.026, 6.593], [1.903, 4.456, 11.169], [8.63, 6.696, 8.646], [5.06, 1.38, 3.307], [0.505, 6.959, 0.859], [2.198, 2.32, 6.171], [6.332, 6.866, 0.996]], "Ta": [[5.962, 5.534, 7.117], [10.692, 9.848, 0.55], [8.706, 0.516, 10.473], [1.968, 0.297, 2.387]]}}, "run_times": ["melt and quench on the learned potential PET-MAD-S 1.6 (with VASP's single points, to correct its pressure), 6 runs (98 to 104 atoms): 3,884 to 8,571 s each on 4 vCPUs (AMD EPYC, Intel Xeon).", "r²SCAN+rVV10 relaxation in VASP, 6 runs (98 to 104 atoms): 307 to 2,239 s each on 16 vCPUs (AMD EPYC, Intel Xeon).", "r²SCAN response to a field in VASP, 4 runs (98 to 101 atoms): 1,579 to 2,528 s each on 16 vCPUs (AMD EPYC).", "r²SCAN+rVV10 force constants in VASP, 4 runs (98 to 101 atoms): 496 to 871 s each on 16 vCPUs (AMD EPYC).", "r²SCAN+rVV10 elastic constants in VASP, 6 runs (98 to 104 atoms): 461 to 1,618 s each on 16 vCPUs (AMD EPYC, Intel Xeon).", "HSE06 levels in VASP, 4 runs (98 to 101 atoms): 136 to 263 s each on 16 vCPUs (AMD EPYC).", "r²SCAN optical spectrum in VASP, 4 runs (98 to 101 atoms): 369 to 816 s each on 16 vCPUs (AMD EPYC, Intel Xeon).", "r²SCAN response to a field in VASP (again, by damped steps, as the Born charges had missed their sum rule) (98 atoms): 3,260 s on 16 vCPUs (AMD EPYC)."]}